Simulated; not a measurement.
{"material": "amorphous SiO₂/largely crystalline HfO₂ with an oxide layer of 50% Al and 50% P", "family": "dipole layers between amorphous silica and largely crystalline hafnia", "design": {"dopant": "P", "codopant": "Al", "share": 50}, "added_cations_1e14_per_cm2": {"Al": 3.63, "P": 3.63}, "method": "Learned potentials made this structure. NEP89 quenched the two films, and PET-MAD relaxed them, and then, with every mass set to 25 u, melted the middle of the stack at 5000 K, held it at 3200 K for 4.5 ps, cooled it to 1400 K in 9 ps and then to 100 K, and relaxed it. r²SCAN at 500 eV (PAW, Γ point, dipole correction) then relaxed it for up to 12 steps, towards 0.12 eV/Å. Atoms tagged 0 stayed where the potentials put them, and those tagged 2 moved as one body. The undoped stacks' and crystalline oxides' values were calculated beforehand in the DFT code, with the same PAW files. A threshold shift is the vacuum step of a blank, which is the same stack with a layer of HfO₂, less this stack's. In trials with P alone, no chain of bonds joined the silica to the hafnia in 3 of 16 cells. The shift of such a cell is that of two separate faces with the oxide between them, and not of a bonded gate stack.", "check_against_measurements": "This method missed its check: for six elements, differences between mean shifts were 0.32 V off, where 0.25 was allowed and predicting no change gives 0.44. That supports a large change's direction, and not its size. The other quantities are unchecked. Measured with Al alone, in other stacks: +40 mV for each 10¹⁴/cm² (Suarez-Segovia et al., IEEE Electron Device Letters), and +0.12 V for 0.56 nm of its oxide (Zheng et al., IEEE Transactions on Electron Devices, 2022). No measured shift was compared for P.", "limits": "There is no silicon channel, gate metal or fixed charge, and the layer was put at the interface by hand. The potentials have no explicit long-range electrostatics. PET-MAD's energies favour large dipoles more than r²SCAN's do, so it probably exaggerates differences between layers. The slab's free faces can set its gap. The melt's height is fixed by an assumed volume for each oxide, which the added thickness mostly repeats.", "note": "This is one small glass. Its step scatters from glass to glass by 0.6 to 1.2 V, depending on the layer, so only the mean of many is a prediction. A state's shares are as the DFT code divides it among the atoms, and another division would give other shares.", "zero_of_the_shifts": "The blank only adds HfO₂ to HfO₂, which should shift nothing, yet its vacuum step lies 0.26 ± 0.05 V from that of the stack with no layer, for an unknown cause. So the zero of these shifts is unsure by about that much, and those from the blank were mostly more negative than the measured ones. This layer's mean shift is negative from the blank and positive from the stack with no layer, so the calculation doesn't show which way it moves a threshold.", "threshold_shift_of_all_cells_V": {"mean": -0.025, "standard_error": 0.11, "cells": 124, "mean_from_the_stack_with_no_layer": 0.246}, "r2SCAN": {"vacuum_step_hafnia_less_silica_eV": -1.675, "slab_gap_eV": 4.231, "highest_filled_state_shares": {"O": 0.95, "Si": 0.0, "Hf": 0.05, "P": 0.0, "Al": 0.0}, "lowest_empty_state_shares": {"O": 0.4, "Si": 0.0, "Hf": 0.59, "P": 0.01, "Al": 0.0}, "threshold_shift_V": 0.28, "largest_force_left_eV_per_angstrom": 0.047, "dopants": {"Al": {"effective_coordination_number": 3.9, "oxygen_bond_angstrom": 1.774, "share_of_its_oxygens_on_Si": 0.25, "share_of_its_oxygens_on_Hf": 0.69}, "P": {"effective_coordination_number": 3.94, "oxygen_bond_angstrom": 1.534, "share_of_its_oxygens_on_Si": 0.06, "share_of_its_oxygens_on_Hf": 0.88}}, "Si_O_Si_bridges": 43, "oxygens_on_one_Si": 10, "O_O_bonds": 0}, "structure_from_the_learned_potentials": {"cell_angstrom": [10.5, 10.5, 29.0], "elements": "O O Si O Si O O O O O Si Si O O O O O O O Si O O Si O O O O O Si O O O O Si O Si O Si O O Si O O O Si O O O Si O Si Si Si Si Si O O O O O O O O O Si Si Si Si O Si O Si O O O Hf O O O O O O O Hf Hf O O O O O Hf Hf O O O O O O Hf Hf O O Hf O Hf O O Hf Hf O Hf Hf O O Hf O Hf O O Hf O O O O O O Hf O Hf O O Hf O O O Hf O Hf Hf O O Hf Hf O P O O O O O O P O O O O O P O O Al O Al Al O P Al O", "tags": "111011001000011111000100110010101011101010011011010000000011000001111111212212121112222111212211112111111221122112221222212122221122111211222112111111111111111111111111", "positions_angstrom": [[1.688, 3.068, 15.629], [10.309, 4.23, 9.372], [1.671, 0.592, 9.351], [2.556, 7.418, 8.604], [2.959, 2.828, 14.657], [6.304, 1.474, 13.087], [2.048, 0.667, 7.777], [3.734, 3.728, 5.844], [1.593, 9.536, 9.745], [0.396, 8.59, 7.56], [4.088, 7.032, 8.254], [5.14, 9.681, 6.725], [4.251, 5.845, 7.167], [2.49, 1.996, 13.298], [4.943, 10.41, 11.617], [7.839, 4.078, 12.809], [0.11, 7.444, 9.87], [0.773, 5.904, 11.769], [7.866, 5.01, 7.455], [4.957, 4.532, 6.528], [5.914, 10.472, 7.927], [0.34, 1.418, 9.487], [1.022, 4.642, 8.418], [4.654, 8.32, 7.464], [6.423, 1.63, 10.348], [6.321, 8.808, 9.996], [7.579, 8.41, 7.756], [7.849, 2.363, 8.194], [7.473, 4.927, 11.337], [9.134, 9.117, 5.683], [9.289, 3.105, 14.689], [1.551, 3.405, 7.506], [7.197, 4.258, 9.884], [1.189, 8.236, 8.908], [7.248, 9.312, 12.368], [10.036, 6.882, 11.284], [4.914, 7.842, 11.918], [7.139, 3.821, 8.274], [3.402, 5.643, 11.671], [9.204, 5.132, 5.312], [2.0, 5.115, 11.082], [6.347, 9.361, 5.65], [3.873, 10.435, 6.052], [2.169, 5.116, 9.469], [5.877, 9.089, 11.527], [7.524, 7.031, 5.569], [6.047, 5.545, 11.755], [1.678, 3.463, 11.352], [2.306, 0.413, 6.194], [2.613, 1.177, 10.558], [7.704, 5.474, 5.906], [7.001, 9.549, 8.75], [0.225, 5.644, 5.7], [2.143, 3.384, 5.964], [7.676, 8.526, 6.13], [5.615, 3.677, 7.745], [6.231, 4.824, 5.5], [2.024, 1.841, 5.46], [4.82, 6.543, 9.606], [8.181, 0.029, 9.29], [0.423, 7.21, 5.243], [0.58, 5.734, 7.293], [1.295, 9.807, 5.528], [1.266, 4.502, 5.135], [0.193, 8.676, 5.968], [4.783, 6.39, 11.219], [8.372, 8.553, 13.299], [7.904, 1.585, 9.678], [9.634, 8.046, 12.351], [5.552, 1.426, 11.674], [4.389, 2.588, 11.647], [2.813, 2.254, 11.733], [9.191, 6.782, 22.03], [4.161, 2.008, 15.379], [7.442, 9.535, 23.804], [5.694, 8.246, 23.424], [4.019, 0.42, 20.237], [2.196, 4.262, 21.841], [5.33, 5.29, 16.402], [3.946, 1.852, 23.863], [8.831, 9.452, 14.566], [6.801, 3.087, 15.028], [5.832, 2.571, 17.984], [9.198, 3.003, 23.429], [0.443, 0.418, 22.33], [5.7, 4.254, 21.844], [0.447, 1.852, 23.857], [10.234, 4.895, 16.57], [0.901, 8.297, 19.886], [7.494, 10.197, 20.065], [9.192, 8.247, 23.423], [9.557, 9.284, 19.683], [3.939, 9.536, 23.798], [7.443, 7.094, 23.851], [3.191, 5.834, 19.816], [1.422, 9.446, 17.884], [3.624, 8.566, 19.493], [7.27, 8.272, 16.539], [7.443, 5.663, 22.324], [5.525, 9.291, 19.781], [5.614, 0.184, 18.368], [3.504, 4.325, 14.341], [3.519, 5.785, 15.665], [0.36, 0.344, 20.201], [2.298, 7.244, 18.685], [3.941, 7.096, 23.85], [3.944, 4.291, 23.796], [2.103, 4.185, 19.609], [5.85, 1.064, 14.951], [0.439, 9.537, 23.795], [3.942, 5.665, 22.324], [6.603, 6.862, 15.454], [8.146, 2.324, 19.9], [7.448, 1.85, 23.865], [3.944, 0.418, 22.336], [0.445, 4.293, 23.792], [6.739, 3.968, 16.938], [5.697, 9.505, 21.846], [2.194, 6.784, 22.026], [5.698, 3.0, 23.431], [2.196, 1.532, 22.042], [4.61, 7.245, 14.823], [5.693, 6.778, 22.034], [8.722, 7.516, 19.141], [2.191, 9.508, 21.84], [9.196, 4.257, 21.841], [2.196, 3.004, 23.426], [5.697, 1.529, 22.049], [2.16, 10.043, 19.769], [8.949, 10.143, 17.905], [9.194, 1.533, 22.045], [7.445, 0.415, 22.337], [0.42, 3.168, 18.579], [7.698, 5.444, 20.056], [8.504, 3.076, 17.537], [2.192, 8.248, 23.42], [3.396, 7.595, 16.967], [7.501, 1.134, 18.422], [0.443, 5.667, 22.319], [7.448, 4.291, 23.799], [9.188, 9.508, 21.844], [9.265, 3.896, 19.634], [10.456, 2.848, 16.54], [0.444, 7.097, 23.846], [8.01, 3.843, 14.335], [7.542, 7.261, 13.814], [7.386, 0.749, 16.278], [5.21, 9.765, 15.191], [0.493, 7.085, 17.514], [3.468, 2.887, 19.34], [0.664, 0.885, 16.554], [7.517, 6.603, 19.022], [0.334, 5.174, 20.208], [7.479, 5.817, 17.698], [8.837, 2.284, 10.802], [2.881, 0.776, 17.875], [8.702, 5.951, 11.163], [0.846, 5.9, 16.655], [1.492, 6.221, 15.312], [7.858, 5.124, 15.203], [4.386, 1.567, 18.695], [6.252, 7.426, 19.277], [10.389, 2.812, 10.317], [3.932, 8.737, 15.687], [2.118, 5.281, 17.492], [1.877, 0.041, 16.901], [8.256, 9.683, 16.225], [2.564, 9.924, 15.694]]}, "structure_after_r2SCAN": {"cell_angstrom": [10.5, 10.5, 29.0], "elements": "O O Si O Si O O O O O Si Si O O O O O O O Si O O Si O O O O O Si O O O O Si O Si O Si O O Si O O O Si O O O Si O Si Si Si Si Si O O O O O O O O O Si Si Si Si O Si O Si O O O Hf O O O O O O O Hf Hf O O O O O Hf Hf O O O O O O Hf Hf O O Hf O Hf O O Hf Hf O Hf Hf O O Hf O Hf O O Hf O O O O O O Hf O Hf O O Hf O O O Hf O Hf Hf O O Hf Hf O P O O O O O O P O O O O O P O O Al O Al Al O P Al O", "tags": "111011001000011111000100110010101011101010011011010000000011000001111111212212121112222111212211112111111221122112221222212122221122111211222112111111111111111111111111", "positions_angstrom": [[1.645, 2.92, 15.418], [10.307, 4.213, 9.367], [1.65, 0.574, 9.327], [2.556, 7.418, 8.604], [2.936, 2.644, 14.495], [6.316, 1.427, 12.93], [2.048, 0.667, 7.777], [3.734, 3.728, 5.844], [1.56, 9.53, 9.764], [0.396, 8.59, 7.56], [4.088, 7.032, 8.254], [5.14, 9.681, 6.725], [4.251, 5.845, 7.167], [2.492, 1.784, 13.154], [4.893, 10.415, 11.51], [7.773, 3.986, 12.626], [0.122, 7.375, 9.802], [0.721, 5.853, 11.743], [7.866, 5.01, 7.455], [4.957, 4.532, 6.528], [5.914, 10.472, 7.927], [0.318, 1.388, 9.499], [1.022, 4.642, 8.418], [4.654, 8.32, 7.464], [6.385, 1.627, 10.232], [6.3, 8.78, 9.962], [7.579, 8.41, 7.756], [7.849, 2.363, 8.194], [7.421, 4.95, 11.274], [9.134, 9.117, 5.683], [9.194, 2.921, 14.431], [1.551, 3.405, 7.506], [7.139, 4.258, 9.857], [1.189, 8.236, 8.908], [7.193, 9.291, 12.315], [10.018, 6.837, 11.199], [4.837, 7.87, 11.871], [7.139, 3.821, 8.274], [3.361, 5.666, 11.678], [9.204, 5.132, 5.312], [1.979, 5.092, 11.078], [6.347, 9.361, 5.65], [3.873, 10.435, 6.052], [2.169, 5.106, 9.47], [5.822, 9.09, 11.47], [7.524, 7.031, 5.569], [6.015, 5.576, 11.746], [1.675, 3.442, 11.347], [2.306, 0.413, 6.194], [2.665, 1.196, 10.427], [7.704, 5.474, 5.906], [7.001, 9.549, 8.75], [0.225, 5.644, 5.7], [2.143, 3.384, 5.964], [7.676, 8.526, 6.13], [5.615, 3.677, 7.745], [6.231, 4.824, 5.5], [2.024, 1.841, 5.46], [4.81, 6.523, 9.599], [8.186, 0.01, 9.298], [0.423, 7.21, 5.243], [0.58, 5.734, 7.293], [1.295, 9.807, 5.528], [1.266, 4.502, 5.135], [0.193, 8.676, 5.968], [4.739, 6.401, 11.206], [8.369, 8.505, 13.146], [7.898, 1.568, 9.652], [9.628, 8.054, 12.194], [5.517, 1.425, 11.547], [4.381, 2.608, 11.568], [2.816, 2.223, 11.635], [9.125, 6.595, 21.633], [4.115, 1.839, 15.27], [7.375, 9.348, 23.407], [5.628, 8.059, 23.027], [3.957, 0.252, 19.836], [2.13, 4.075, 21.444], [5.236, 5.159, 16.161], [3.879, 1.665, 23.466], [8.894, 9.376, 14.392], [6.711, 2.989, 14.817], [5.764, 2.416, 17.692], [9.131, 2.816, 23.031], [0.377, 0.231, 21.933], [5.633, 4.067, 21.447], [0.381, 1.665, 23.46], [10.197, 4.688, 16.238], [0.833, 8.123, 19.506], [7.396, 10.046, 19.703], [9.126, 8.06, 23.026], [9.514, 9.12, 19.334], [3.872, 9.349, 23.401], [7.376, 6.908, 23.454], [3.134, 5.648, 19.437], [1.314, 9.254, 17.492], [3.552, 8.392, 19.089], [7.182, 8.226, 16.291], [7.377, 5.476, 21.927], [5.44, 9.136, 19.385], [5.53, 0.015, 17.956], [3.513, 4.102, 14.096], [3.488, 5.644, 15.322], [0.31, 0.173, 19.817], [2.214, 7.064, 18.316], [3.874, 6.91, 23.453], [3.877, 4.105, 23.399], [2.037, 4.004, 19.235], [5.806, 0.929, 14.746], [0.373, 9.351, 23.398], [3.875, 5.478, 21.927], [6.593, 6.751, 15.249], [8.011, 2.195, 19.605], [7.381, 1.663, 23.468], [3.878, 0.231, 21.939], [0.379, 4.106, 23.395], [6.644, 3.859, 16.691], [5.631, 9.318, 21.449], [2.128, 6.598, 21.629], [5.631, 2.814, 23.034], [2.13, 1.346, 21.645], [4.613, 7.085, 14.509], [5.627, 6.592, 21.637], [8.666, 7.368, 18.791], [2.124, 9.321, 21.443], [9.129, 4.07, 21.444], [2.13, 2.817, 23.029], [5.63, 1.342, 21.652], [2.104, 9.873, 19.361], [8.924, 10.056, 17.614], [9.128, 1.346, 21.647], [7.379, 0.228, 21.94], [0.354, 2.941, 18.256], [7.626, 5.27, 19.64], [8.432, 2.976, 17.266], [2.126, 8.062, 23.023], [3.316, 7.45, 16.591], [7.407, 1.002, 18.131], [0.376, 5.48, 21.922], [7.382, 4.104, 23.402], [9.121, 9.321, 21.447], [9.197, 3.707, 19.269], [10.379, 2.639, 16.236], [0.378, 6.91, 23.449], [7.938, 3.712, 14.131], [7.583, 7.183, 13.653], [7.366, 0.64, 16.0], [5.139, 9.634, 14.841], [0.435, 6.906, 17.093], [3.361, 2.688, 18.909], [0.591, 0.682, 16.137], [7.457, 6.475, 18.66], [0.269, 5.017, 19.808], [7.409, 5.76, 17.301], [8.811, 2.259, 10.786], [2.795, 0.553, 17.487], [8.664, 5.946, 11.087], [0.804, 5.7, 16.273], [1.444, 5.992, 14.924], [7.822, 4.996, 14.976], [4.295, 1.385, 18.266], [6.19, 7.272, 18.944], [10.359, 2.79, 10.301], [3.88, 8.577, 15.313], [2.069, 5.117, 17.136], [1.792, -0.17, 16.502], [8.243, 9.585, 15.987], [2.483, 9.719, 15.299]]}, "run_times": ["melt and quench of 2 cells with the learned potential PET-MAD, 64 runs (168 atoms): 2,604 to 7,128 s each on 4 vCPUs (AMD EPYC, Intel Xeon).", "r²SCAN relaxation, 127 runs (168 atoms): 114 to 1,436 s each on 16 vCPUs (AMD EPYC, Intel Xeon).", "HSE06 single point, 4 runs (168 atoms): 409 to 771 s each on 16 vCPUs (AMD EPYC, Intel Xeon)."]}